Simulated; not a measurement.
{"formula": "Cs2PO4", "space_group": "P2_1/m", "property": "refractive index and optical absorption", "method": {"name": "r²SCAN+rVV10 by independent particles, moved to HSE06's gap, without excitons, local fields, phonons or spin–orbit coupling", "program": "dft", "known_error": "We have no test on magnets, and in our tests on 54 other crystals with direct gaps over 1.2 eV, it missed the refractive index measured below the gap by 3% on average."}, "notes": ["The onsets share the error of HSE06's gap. We have no test on such magnets, and in our tests on 44 magnetic insulators of 3d metals HSE06 missed the measured gap by 0.7 eV on average.", "Coordinates of k are in the reciprocal axes of the conventional cell.", "The remaining notes are on the crystal's structure and ground state.", "Where the moments lie on non-metals, the gap in r²SCAN+rVV10 can be far narrower than a hybrid functional's.", "r²SCAN+rVV10 can choose the wrong magnetic order, or give one to a crystal that really has none."], "caution": "Some of these results are doubtful; see the notes after them.", "structure": {"cell": {"a": 6.362, "b": 6.441, "c": 8.019, "beta": 110.51}, "sites": [["Cs", "2e", 0.18, 0.25, 0.0238], ["Cs", "2e", 0.3564, 0.25, 0.5875], ["P", "2e", 0.7808, 0.25, 0.2361], ["O", "2e", 0.6065, 0.25, 0.3257], ["O", "2e", 0.672, 0.25, 0.0281], ["O", "4f", 0.0715, 0.5539, 0.7228]], "relaxed_in": "r²SCAN+rVV10", "starting_structure": "a calculated one from the Alexandria database"}, "values": {"refractive_index_at_long_wavelengths": 1.78, "electronic_permittivity": 3.16, "refractive_index_at_589_nm": 1.6, "refractive_index_at_589_nm_by_polarisation": {"along b": 1.54, "at 23° from a": 1.55, "at 43° from c": 1.71}, "birefringence_at_long_wavelengths": 0.256, "birefringence_at_589_nm": 0.164, "abbe_number": null, "onset_of_direct_absorption_at_1_per_μm_eV": 1.3, "onset_above_band_gap_eV": 0.07, "onset_of_direct_absorption_at_10_per_μm_eV": 1.57, "direct_absorption_at_589_nm_per_μm": 0, "efficiency_of_an_ideal_solar_cell_0.5_μm_thick_by_direct_absorption_percent": 19.6}, "ground_state": {"method": "r²SCAN+rVV10", "program": "dft", "energy_above_hull_meV_per_atom": 120, "magnetic_order": "ferromagnetic", "kind_of_order_is_decided_in_this_method": false}, "notes_on_the_results": {"notes": ["Every transition is moved up by 1.09 eV, which makes the least direct gap 1.30 eV, as in HSE06. The band gap in HSE06 is 1.24 eV, and without phonons nothing is absorbed between the two.", "The transition across r²SCAN+rVV10's least direct gap, at a point near k = (0.43, 0, −0.24), is forbidden or nearly so: its Kane energy 2|p|²/m is under 0.01 eV. No transition at that point up to 3.0 eV higher has a mean Kane energy of 1 eV.", "Some polarisation reaches 1 per μm at 1.30 eV, and at 1.44 eV all of them do, a spread of 0.14 eV. The first polarisation lies along b and the last at 20° from a, 90° apart.", "Up to 8 eV, the mean ε₂, smoothed by 0.1 eV, has peaks of 2.3 at 1.5 eV, 1.6 at 3.0 eV, 1.5 at 3.5 eV and 0.86 at 5.7 eV.", "The mean index rises by 0.4751 from 656 to 486 nm, for an Abbe number of 1.3, which doesn't count, since the crystal absorbs at or near those wavelengths.", "Sunlight (AM1.5G) offers 38.2 mA/cm² above the band gap of 1.24 eV, of which a film 500 nm thick on a mirror, with no reflection at its front, absorbs 23.0 by direct transitions. With only the radiative loss of a perfect absorber with that gap, a film's efficiency would be 19.6%. That is as uncertain as the absorption near the edge.", "The shift exceeds the gap that it corrects, so the strength of the absorption near the edge is uncertain. Where that absorption is strong, the index is uncertain too, even at long wavelengths. In a magnet one shift for all transitions is crude, and those within an ion's own shell, which colour many such crystals, are missing. Local fields, which are strong in a molecule or a molecular ion, would lower the index most along its bonds, and can halve the birefringence.", "The remaining notes are on the crystal's structure and ground state.", "The crystal's relaxation moved far from the starting structure.", "The magnetic order is undecided, since the lowest states are too close to rank with confidence.", "The gap depends on the order: in r²SCAN+rVV10 and on the same k-points, another state, with opposed spins and no net moment, has a gap that is 0.06 eV wider."]}, "run_times": {"this_property": ["HSE06 single point with band energies (14 atoms, 24 k-points, bands at 5 k-points, spin-polarised): 57 s on 16 vCPUs (Intel Xeon).", "r²SCAN+rVV10 single point with independent-particle optics (14 atoms, 144 k-points, 72-point k-mesh for the optics, 106 bands, k·p interpolation between the k-points, spin-polarised): 27 s on 16 vCPUs (AMD EPYC).", "r²SCAN+rVV10 single point with independent-particle optics (14 atoms, 144 k-points, 1 k-point for the optics, 18 empty bands, spin-polarised): 67 s on 16 vCPUs (Intel Xeon).", "Together these used 40 vCPU-minutes."]}}